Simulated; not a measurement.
{"formula": "Y2RhTe", "space_group": "R3m", "property": "optical response and colour of a metal", "method": {"name": "r²SCAN+rVV10", "program": "dft", "known_error": "In our tests on 21 metals, its reflectance near 633 nm missed the measured one by 4 percentage points in the median, but by 19 to 28 in copper, TiN and AuAl₂, and in an earlier test by 38 in VN."}, "notes": ["The spectrum is that of independent particles, without local fields or spin–orbit coupling. The free electrons' damping isn't calculated, but taken as 0.1 eV. The transitions between bands are smeared by 0.1 eV, and their lifetimes, which would smooth peaks and dips, are left out.", "A reflectance is a flat surface's at normal incidence, and the colour is that of its mirror reflection in daylight. They and ε are means over polarisations. The film is free-standing and has that mean ε, and the sunlight is AM1.5G. The sphere is far smaller than the wavelength, and a value for a range is a mean over photon energy. The dip is the lowest clear local minimum from 390 to 750 nm, and its place is only rough.", "The lowest plasmon is taken as the first energy at which ε₁ rises through zero with an ε₂ under 2, or under 5 if that zero is sharp. The strongest peak of energy loss can lie far higher. Over 8 eV ε₁ often grazes zero, so the plasmon can be many eV wide, and another zero could have counted. Its energy hasn't been tested against measurement."], "values": {"unscreened_plasma_energy_of_free_electrons_eV": 3.24, "least_unscreened_plasma_energy_over_polarisations_eV": 3.04, "polarisation_of_plasmon_and_onset": "none, as they are those of the mean ε", "lowest_plasmon_eV": 13.86, "interband_onset_eV": 0.64, "reflectance_percent": {"450 nm": 43, "550 nm": 37, "633 nm": 39, "650 nm": 41}, "permittivity_at_633_nm": {"ε1": 6.1, "ε2": 10}, "dip_in_reflectance": {"wavelength_nm": 570, "reflectance_percent": 36}, "interband_ε2": {"0.5 eV": 0.05, "0.75 eV": 3.7, "1 eV": 7.6, "1.25 eV": 13, "1.5 eV": 16, "2 eV": 9.6, "3 eV": 9.9, "5 eV": 8.0}, "colour_CIELAB": {"L*": 68, "a*": 1, "b*": -5, "C*": 5}, "sunlight_absorbed_by_an_opaque_piece_percent": 58, "daylight_through_a_10_nm_film_percent": 35, "width_of_hyperbolic_range_eV": 0.0, "absorption_of_a_small_sphere_in_water_um2_per_um3": {"400 to 700 nm": 13, "700 to 1350 nm": 5.1}, "mean_interband_ε2_from_800_to_2500_nm": 8.3}, "structure": {"cell": {"a": 4.109, "c": 21.525}, "sites": [["Y", "3a", 0, 0, 0], ["Y", "3a", 0, 0, 0.1952], ["Rh", "3a", 0, 0, 0.5953], ["Te", "3a", 0, 0, 0.4319]], "relaxed_in": "r²SCAN+rVV10", "starting_structure": "a calculated one from the Alexandria database"}, "ground_state": {"method": "r²SCAN+rVV10", "program": "dft", "energy_above_hull_meV_per_atom": 105, "magnetic_order": "none"}, "notes_on_the_results": {"notes": ["The free electrons' plasma energy is 3.24 eV (3.3 across c and 3.0 along c). The mean ε₁ first rises through zero at 0.68 eV, but with an ε₂ of 5.0 that is too damped to count as a plasmon. The lowest zero that is sharp, or has little loss, is the plasmon at 13.86 eV. By axis, the lowest plasmons are: none under 8 eV (a zero at 0.71 eV is too damped) across c and 0.63 eV along c.", "Up to 8 eV, the mean ε₂ of the transitions between bands has local peaks of 16 at 1.6 eV, 15 at 2.6 eV, 12 at 3.4 eV and 9.6 at 5.6 eV. It first reaches 1 at 0.64 eV. A clear window, in which it stays under 1 just above the plasmon, is looked for only where the plasmon lies under 5 eV.", "Between 0.5 and 5 eV, a small sphere of it in water absorbs with its most prominent peak at 0.65 eV, where its cross-section for each volume is 10 μm² per μm³ and ε is −4.5 + 5.4i for the polarisation that absorbs most. By 5 eV that cross-section has risen further, to 45. The sphere's plasmon needs ε₁ near −3.5 and a small ε₂.", "From 5.16 eV to 5.81 eV, ε₁ is negative for one polarisation and positive for another, and that is the widest of several such stretches. But to count as hyperbolic it has to be larger in size than ε₂ in both, and no such range is 0.05 eV wide. Within that stretch it comes nearest at 5.56 eV, where ε is 1.0 + 9.6i across c and −1.1 + 9.6i along c."]}, "run_times": {"this_property": ["r²SCAN+rVV10 single point with independent-particle optics (4 atoms, 578 k-points, 289-point k-mesh for the optics, 73 bands, k·p interpolation between the k-points): 37 s on 4 vCPUs (Intel Xeon)."]}}